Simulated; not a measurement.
{"formula": "Fr2Sn(NH2)6", "space_group": "P-3", "property": "spin–orbit splittings at the band edges", "method": {"name": "r²SCAN with spin–orbit coupling", "program": "dft", "known_error": "In our tests on 11 semiconductors with no atom heavier than tellurium, r²SCAN's split-off energies were typically 5% under the measured ones (in Carrier and Wei, arXiv:cond-mat/0403409), while its gaps are usually too narrow, and its spin splittings have had only one test against measurement (Sakano et al., arXiv:1205.3005)."}, "notes": ["The bands, and so the gap, were made self-consistent with spin–orbit coupling, with no atom moved.", "The crystal has an inversion, which with time reversal keeps every level twofold, so no band's spins are split.", "The remaining notes are on the crystal's structure and ground state.", "Nearly all the compounds of Fr from which the hull is built are copies of like elements' compounds, so a missing competing phase is likelier than usual.", "The gap in r²SCAN is typically 20 to 30% too narrow, by our tests."], "caution": "The crystal's structure or ground state is in some doubt; see the notes after the results.", "structure": {"cell": {"a": 7.18, "c": 5.682}, "sites": [["Fr", "2d", "1/3", "2/3", 0.2331], ["Sn", "1a", 0, 0, 0], ["N", "6g", 0.0961, 0.2886, 0.7869], ["H", "6g", 0.1884, 0.9444, 0.616], ["H", "6g", 0.1208, 0.7405, 0.7856]], "relaxed_in": "r²SCAN", "starting_structure": "a guess, made by putting other elements into another crystal's structure, with its cell estimated from like compounds, by learned potentials and a fit to DFT's volumes"}, "values": {"r²SCAN_gap_without_the_coupling_eV": 2.91, "r²SCAN_gap_with_the_coupling_eV": 2.84, "valence_top_at": "Γ", "conduction_bottom_at": "Γ", "valence_spin_splitting_meV": 0, "valence_spin_splitting_coefficient_α_eV_Å": 0, "conduction_spin_splitting_meV": 0, "conduction_spin_splitting_coefficient_α_eV_Å": 0}, "ground_state": {"method": "r²SCAN", "program": "dft", "energy_above_hull_meV_per_atom": 0, "magnetic_order": "none"}, "notes_on_the_results": {"notes": ["Without the coupling, neither edge is a threefold level that lies clear of the other bands, so no split-off energy is given.", "The remaining notes are on the crystal's structure and ground state.", "The crystal's relaxation moved far from the starting structure."]}, "run_times": {"this_property": ["r²SCAN+SOC single point with band energies (21 atoms, 4×4×4 k-mesh, with a search for the band edges over many further k-points): 2.1 min on 16 vCPUs (Intel Xeon)."]}}